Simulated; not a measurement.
{"formula": "DyWO4Br", "space_group": "P-1", "property": "refractive index and optical absorption", "method": {"name": "r²SCAN by independent particles, moved to HSE06's gap, without excitons, local fields, phonons or spin–orbit coupling", "program": "our DFT code"}, "notes": ["If p, d or f levels of W form a band edge, spin–orbit coupling mixes them, which can brighten a weak or forbidden transition, though not one that parity forbids, and can shrink the spread between polarisations. The 4f electrons of Dy are held in the core, so every transition from or to them is missing, and the real crystal can absorb light below these onsets.", "The onsets share the error of HSE06's gap. In our tests on 25 oxides of early transition metals to which it gave 2 to 4 eV, HSE06 missed the measured gap, mostly an edge of absorption, by 0.4 eV on average, and was usually too wide.", "Coordinates of k are in the reciprocal axes of the conventional cell.", "The remaining notes are on the crystal's structure and ground state.", "Dy is calculated as trivalent, with its 4f electrons held in the core, so their moment and levels are left out. Its PAW file is pslibrary's, regenerated with an added f projector that was set by agreement with VASP.", "The gap in r²SCAN is usually too narrow, but the 4f levels that are left out, above all Pr's and Tb's, can really lie inside a wide gap, and make the real one narrower still.", "The ground state's values with spin–orbit coupling are our DFT code's without it, plus the changes that VASP finds in r²SCAN, since our DFT code can't add it with our PAW files that hold 4f electrons in the core."], "caution": "Some of these results are doubtful; see the notes after them.", "values": {"refractive_index_at_long_wavelengths": 1.95, "electronic_permittivity": 3.82, "refractive_index_at_589_nm": 2.0, "refractive_index_at_589_nm_by_polarisation": {"at 13° from b": 1.94, "at 17° from a": 2.01, "perpendicular to the ab plane": 2.05}, "birefringence_at_long_wavelengths": 0.104, "birefringence_at_589_nm": 0.113, "abbe_number": 31, "onset_of_direct_absorption_at_1_per_μm_eV": 4.63, "onset_above_band_gap_eV": 0.93, "onset_of_direct_absorption_at_10_per_μm_eV": 5.21, "direct_absorption_at_589_nm_per_μm": 0, "efficiency_of_an_ideal_solar_cell_0.5_μm_thick_by_direct_absorption_percent": 0.0}, "structure": {"cell": {"a": 6.946, "b": 7.236, "c": 10.87, "alpha": 102.79, "beta": 108.23, "gamma": 94.82}, "sites": [["Dy", "2i", 0.1227, 0.3372, 0.2346], ["Dy", "2i", 0.1653, 0.1045, 0.732], ["W", "2i", 0.2251, 0.8165, 0.1328], ["W", "2i", 0.2679, 0.5865, 0.6253], ["O", "2i", 0.0925, 0.0095, 0.1836], ["O", "2i", 0.1453, 0.6311, 0.198], ["O", "2i", 0.157, 0.7806, 0.7025], ["O", "2i", 0.1539, 0.7364, 0.9571], ["O", "2i", 0.1612, 0.5031, 0.4474], ["O", "2i", 0.2285, 0.3964, 0.697], ["O", "2i", 0.4657, 0.3471, 0.3334], ["O", "2i", 0.5062, 0.1124, 0.796], ["Br", "2i", 0.2367, 0.9911, 0.4787], ["Br", "2i", 0.3136, 0.2796, 0.0181]], "relaxed_in": "r²SCAN", "starting_structure": "a calculated one from the Materials Project"}, "ground_state": {"method": "r²SCAN", "program": "our DFT code", "energy_above_hull_meV_per_atom": 0, "magnetic_order_without_4f_moments": "none"}, "notes_on_the_results": {"notes": ["Every transition is moved up by 0.76 eV, which makes the least direct gap 3.96 eV, as in HSE06. The band gap in HSE06 is 3.70 eV, and without phonons nothing is absorbed between the two.", "The transition across r²SCAN's least direct gap, at the zone-boundary point k = (0, 0.5, −0.5), is weak: its Kane energy 2|p|²/m is 0.02 eV, as a mean over polarisations. That is summed over the 2 transitions within about 0.03 eV of the lowest. The first transition at that point whose mean Kane energy is 1 eV or more lies 2.21 eV higher.", "Direct absorption that is under 1 per μm, but can still matter in a thick piece, begins at the least direct gap of 3.96 eV.", "Some polarisation reaches 1 per μm at 4.58 eV, and at 4.67 eV all of them do, a spread of 0.08 eV. The first polarisation lies at 24° from c and the last at 53° from a, 77° apart.", "Up to 11 eV, the mean ε₂, smoothed, has peaks of 5.5 at 6.8 eV and 5.1 at 8.3 eV.", "Spin–orbit coupling, which is left out, narrows the least direct gap by an estimated 0.08 eV, and may move the onsets by as much."], "on_the_method": {"known_error": "We have no test with 4f electrons held in the core, and in our tests on 54 other crystals with direct gaps over 1.2 eV, it missed the refractive index measured below the gap by 3% on average."}}, "run_times": {"this_property": ["Our DFT code, HSE06 single point with band energies (28 atoms, 24 k-points, bands at 4 k-points): 6.2 min on 32 vCPUs (AMD EPYC).", "Our DFT code, r²SCAN single point with independent-particle optics, 2 runs (28 atoms, 40 k-points): 27 s (1 k-point for the optics, 88 empty bands) and 21 min (139 empty bands) on 16 vCPUs (AMD EPYC).", "Together these used 8.9 vCPU-hours."]}}